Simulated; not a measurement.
{"formula": "MnCrS4", "space_group": "P2/m", "property": "magnetocrystalline anisotropy and orbital moments", "method": {"name": "r²SCAN with spin–orbit coupling, in the projected form, by second variation, summed by tetrahedra, without the spins' canting", "program": "dft", "known_error": "On 20 ferromagnetic metals in our tests, given their measured structures and orders, it had the measured easy direction for 16 and the anisotropy constant within a factor of two for 10, but another order can reverse its sign. r²SCAN has no unique form for spins that can tilt. On 60 random magnets with small cells, in the DFT code but with smearing, older PAW data and coarser k-meshes, the spin–orbit part in its multicollinear form, which we trust less, differed from the projected form's by a median of 21%, and had the other sign for 6."}, "notes": ["These values belong to the calculated collinear order, which may well not be the real one, and another order would have others.", "The anisotropy field is 2K/M, the magnetic hardness is √(K/μ₀M²), and the bound on the energy product is for a coercivity as large as that field.", "The anisotropy is for 0 K, and includes the dipolar energy. We haven't tested the orbital moments against measurements.", "An element's sites are numbered as they come in the structure.", "The remaining notes are on the crystal's structure and ground state.", "Without a U, r²SCAN+rVV10 can turn an insulating sulfide or selenide with moments into a metal, as r²SCAN did GaV₄S₈ in our tests, though most such metals had no gap in HSE06 either.", "r²SCAN+rVV10 can give a metal moments that are too large, or that the real one lacks, and can choose the wrong order."], "values": {"anisotropy_constant_MJ_per_m3": 0.062, "anisotropy_energy_meV_per_magnetic_atom": 0.021, "easy_axis": "b", "hard_axis": "[−0.02 0 1]", "direction_is_clear_of_the_k_point_error": true, "anisotropy_field_T": 0.29, "magnetic_hardness_parameter": 0.51, "bound_on_the_energy_product_kJ_per_m3": 59, "spin_magnetisation_T": 0.55, "orbital_moments_μB": {"spins along b": {"Mn": 0.003, "Cr": -0.021, "S1": 0.003}, "spins along [301]": {"Mn": 0.002, "Cr": -0.018, "S1": 0.002}}}, "structure": {"cell": {"a": 5.788, "b": 3.341, "c": 5.942, "beta": 108.53}, "sites": [["Mn", "1a", 0, 0, 0], ["Cr", "1e", 0.5, 0.5, 0], ["S", "2m", 0.2527, 0, 0.7619], ["S", "2n", 0.2402, 0.5, 0.2363]], "relaxed_in": "r²SCAN+rVV10", "starting_structure": "a calculated one from the Alexandria database"}, "ground_state": {"method": "r²SCAN+rVV10", "program": "dft", "energy_above_hull_meV_per_atom": 71, "magnetic_order": "ferromagnetic"}, "notes_on_the_results": {"notes": ["Spin–orbit coupling is added to the collinear state by second variation. In r²SCAN the spin moments within atomic spheres are Mn 3.03, Cr 2.49, S1 −0.19, S2 −0.17 μB. The magnetic atoms are taken to be those of Mn and Cr.", "The easiest direction is b. Spins along [301] cost 0.0211 meV per magnetic atom more, and along [−0.02 0 1], the hardest, 0.0631. The barrier between the first two is K = 0.062 MJ/m³, to within about 0.022 from the k-points and how they are summed.", "In meV per magnetic atom, the energy along [301] less that along b is made of +0.0160 from spin–orbit coupling in second variation with smearing, −0.0005 from removing the smearing and +0.0056 from the dipolar fields between the atoms (without a sample's shape). Half the change in each element's spin–orbit energy is Mn −0.0088, Cr +0.0185, S +0.0058. That splits what two elements cause together equally between them, and would add up to the first part if second order were exact.", "Orbital moments are means over a site's atoms, projected on orthogonalised (Löwdin) atomic orbitals, in second variation, and positive where parallel to the atom's spin.", "The dipolar part is summed over the spin density of the run without spin–orbit coupling. It leaves out each atom's field on itself, taking an atom to be all the points that lie nearest to it.", "In its projected form, r²SCAN sees the spin density only along the direction that is being tested, so a tilt of the spins away from that direction has no exchange field. Symmetry lets the spins cant when they lie along some of these directions. The projected form leaves out the energy of that canting, which can exceed the whole anisotropy, and reverse its sign.", "The finest k-mesh has 3,024 points. The directions' energies are summed on it by tetrahedra, which have no smearing but converge more slowly with the k-mesh. The density, the spin and orbital moments and the elements' shares have a Gaussian smearing of 0.1 eV. The PAW data and the cutoff, of 528 eV, are the defaults of the DFT code."]}, "run_times": {"this_property": ["r²SCAN single point (6 atoms, 378 k-points, spin-polarised): 26 s on 4 vCPUs (Intel Xeon).", "NumPy and SciPy, dipolar sum over the spin density: 3 s on 4 vCPUs (Intel Xeon).", "r²SCAN single point with force-theorem magnetic anisotropy, continued from the converged state (6 atoms, 378 k-points, 3,024-point k-mesh for the non-self-consistent bands, spin-polarised): 3.2 min on 4 vCPUs (Intel Xeon).", "Together these used 15 vCPU-minutes."]}}